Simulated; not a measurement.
{"formula": "SrSeO4", "space_group": "I4_1/amd", "property": "refractive index and optical absorption", "method": {"name": "r²SCAN by independent particles, moved to HSE06's gap, without excitons, local fields, phonons or spin–orbit coupling", "program": "dft", "known_error": "In our tests on 54 crystals with direct gaps over 1.2 eV, it missed the refractive index measured below the gap by 3% on average, while Abbe numbers were about a quarter too high, and absorption near the edge was often only half the measured."}, "notes": ["The remaining notes are on the crystal's structure and ground state.", "The gap in r²SCAN is typically 20 to 30% too narrow, by our tests."], "values": {"refractive_index_at_long_wavelengths": 1.67, "electronic_permittivity": 2.79, "refractive_index_at_589_nm": 1.69, "refractive_index_at_589_nm_by_polarisation": {"across c": 1.67, "along c": 1.73}, "birefringence_at_long_wavelengths": 0.058, "birefringence_at_589_nm": 0.06, "abbe_number": 59, "onset_of_direct_absorption_at_1_per_μm_eV": 6.46, "onset_above_band_gap_eV": 0.6, "onset_of_direct_absorption_at_10_per_μm_eV": 7.08, "direct_absorption_at_589_nm_per_μm": 0, "efficiency_of_an_ideal_solar_cell_0.5_μm_thick_by_direct_absorption_percent": 0.0}, "structure": {"origin_choice": 2, "cell": {"a": 7.501, "c": 6.613}, "sites": [["Sr", "4a", 0, 0.75, 0.125], ["Se", "4b", 0, 0.25, 0.375], ["O", "16h", 0, 0.0768, 0.2224]], "relaxed_in": "r²SCAN", "starting_structure": "a calculated one from the Open Quantum Materials Database"}, "ground_state": {"method": "r²SCAN", "program": "dft", "energy_above_hull_meV_per_atom": 27, "magnetic_order": "none"}, "notes_on_the_results": {"notes": ["Every transition is moved up by 1.30 eV, which makes the least direct gap 5.86 eV, as in HSE06. That is also its band gap.", "The transition across r²SCAN's least direct gap, at Γ, is forbidden or nearly so: its Kane energy 2|p|²/m is under 0.01 eV. The first transition at that point whose mean Kane energy is 1 eV or more lies 0.84 eV higher.", "Direct absorption that is under 1 per μm, but can still matter in a thick piece, begins at the least direct gap of 5.86 eV.", "Some polarisation reaches 1 per μm at 6.39 eV, and at 6.68 eV all of them do, a spread of 0.29 eV. By axis, it is first reached at 6.39 eV across c and 6.68 eV along c.", "Up to 13 eV, the mean ε₂, smoothed by 0.1 eV, has peaks of 2.1 at 8.4 eV, 3.0 at 9.4 eV, 3.3 at 10.9 eV and 4.0 at 12.2 eV.", "The onsets share the error of HSE06's gap. In our tests on crystals other than halides to which it gave 4 to 6 eV, HSE06 missed 14 measured band gaps by 0.4 eV on average, nearly always too narrow, and 28 edges of absorption by as much, either way.", "The remaining notes are on the crystal's structure and ground state.", "The crystal lies 27 meV per atom above another structure of this formula, a measured one (COD 9014342) in space group P2_1/c."]}, "run_times": {"this_property": ["HSE06 single point with band energies (12 atoms, 3×3×3 k-mesh, bands at 4 k-points): 7 s on 16 vCPUs (AMD EPYC).", "r²SCAN single point with independent-particle optics (12 atoms, 5×5×5 k-mesh, 99 bands, k·p interpolation between the k-points): 49 s on 4 vCPUs (AMD EPYC).", "r²SCAN single point with independent-particle optics (12 atoms, 5×5×5 k-mesh, 1 k-point for the optics, 35 empty bands): 9 s on 4 vCPUs (AMD EPYC).", "Together these used 5.7 vCPU-minutes."]}}